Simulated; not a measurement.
{"formula": "CaSe", "space_group": "Fm-3m", "property": "the optical frequencies, with the atoms that move in each", "method": {"name": "lattice dynamics at Γ, starting from the crystal as relaxed in PBE0", "program": "our DFT code", "run_in": "PBE0", "as_run": ["Our DFT code calculated the vibrations at Γ by perturbation theory in PBE0, for the relaxed crystal."], "in_general": "The harmonic frequencies at the zone centre of the primitive cell are calculated in the ground state's own method and magnetic order, for a metal or an insulator. They leave out the longitudinal shift, anharmonicity and the rest of the zone, so they can't show that a crystal is stable. Against 15 or more crystals' measurements, r²SCAN's and HSE06's highest frequency was typically 2 or 3% off, more if soft. Our DFT code gives the force constants, or VASP the forces on displaced atoms, from which our own scripts take them. The scripts impose the crystal's symmetry and the acoustic sum rule, and find the modes."}, "notes": ["Our DFT code calculated the vibrations at Γ by perturbation theory in PBE0, for the relaxed crystal."], "values": {"lowest_optical_vibration_at_Γ_in_cm⁻¹": 177, "highest_vibration_at_Γ_without_the_longitudinal_shift_in_cm⁻¹": 177}, "structure": {"cell": {"a": 5.945}, "sites": [["Ca", "4a", 0, 0, 0], ["Se", "4b", 0.5, 0.5, 0.5]], "relaxed_in": "PBE0", "starting_structure": "a measured one from the Crystallography Open Database"}, "notes_on_the_results": {"notes": ["Optical vibrations at Γ in cm⁻¹: 177 (×3). Its kinetic energy is 66% Ca and 34% Se. In a polar crystal these are the transverse frequencies.", "Each element's frequency in cm⁻¹, if one of its atoms moved in every primitive cell, all in step, with the other atoms held, as a root mean square over sites and directions: Ca 144 and Se 103. The root mean square of all the frequencies at Γ, with the three acoustic ones as zero, is 125 cm⁻¹."]}, "run_times": {"this_calculation": ["Our DFT code, PBE0 DFPT Γ-point phonons with their ground state (2 atoms, 6×6×6 k-mesh): 20 s on 16 vCPUs (Intel Xeon)."]}}